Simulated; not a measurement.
{"formula": "Sc3Pt2Ga", "space_group": "P4/mmm", "property": "electric field gradients and quadrupole couplings", "method": {"name": "r²SCAN", "program": "dft", "known_error": "These runs use's own PAW data, which differ from the ground state's."}, "notes": ["The gradients are for atoms at rest. Vzz is the tensor's principal value of largest size. A coupling is the size of eQVzz/h, for the isotope's tabulated quadrupole moment Q (Stone, IAEA, INDC(NDS)-0833, 2021). A site's number counts its element's sites in the structure's order.", "Spin–orbit coupling is left out, which can move the gradients at and beside Pt. In our tests it moved some heavy elements' by next to nothing, and Bi's in Bi₂Se₃ by over half.", "We haven't compared a gradient at Pt with measurement, so the known error doesn't cover it."], "caution": "Some of these results are doubtful; see the notes after them.", "structure": {"cell": {"a": 3.359, "c": 9.569}, "sites": [["Sc", "1a", 0, 0, 0], ["Sc", "2g", 0, 0, 0.3273], ["Pt", "2h", 0.5, 0.5, 0.1679], ["Ga", "1d", 0.5, 0.5, 0.5]], "relaxed_in": "r²SCAN", "starting_structure": "a calculated one from the Alexandria database"}, "values": {"sites": {"Sc1": {"Vzz_1e21_V_per_m2": 0.57, "asymmetry": 0.0, "isotope": "45Sc", "quadrupole_coupling_size_MHz": 3.04, "highest_NQR_line_MHz": 0.652}, "Sc2": {"Vzz_1e21_V_per_m2": 0.38, "asymmetry": 0.0, "isotope": "45Sc", "quadrupole_coupling_size_MHz": 2.05, "highest_NQR_line_MHz": 0.439}, "Pt": {"Vzz_1e21_V_per_m2": -3.92, "asymmetry": 0.0, "Vzz_axis": "along c"}, "Ga": {"Vzz_1e21_V_per_m2": 1.95, "asymmetry": 0.0, "isotope": "69Ga", "quadrupole_coupling_size_MHz": 8.05, "highest_NQR_line_MHz": 4.03}}}, "ground_state": {"method": "r²SCAN", "program": "dft", "energy_above_hull_meV_per_atom": 35, "magnetic_order": "none"}, "notes_on_the_results": {"notes": ["At Pt, a coarser mesh of k-points changes the gradient by 15%.", "By Löwdin's projections in the DFT code, Pt's d orbitals hold 9.02 electrons, and dxy + dx²−y² − (dxz + dyz)/2 − dz² is +0.03, with z along the axis of Vzz. These counts move charge from anions to cations, so they compare only between sites with like neighbours, and to about 0.03 electron. A positive imbalance makes Vzz more positive, but uneven p orbitals, which aren't counted, often outweigh it.", "The gradient at Pt is what is left of large parts that cancel.", "At Sc1, Sc2 and Ga, a coarser mesh of k-points may change the gradient by up to a quarter, or by 0.04 × 10²¹ V/m² where it is small."]}, "run_times": {"this_property": ["r²SCAN single point with electric field gradients (6 atoms, 3,468 k-points): 89 s on 4 vCPUs (Intel Xeon).", "r²SCAN single point with electric field gradients on a coarser k-mesh as a check (6 atoms, 1,800 k-points): 27 s on 4 vCPUs (Intel Xeon).", "r²SCAN single point (6 atoms, 864 k-points): 12 s on 4 vCPUs (Intel Xeon).", "Together these used 8.5 vCPU-minutes."]}}